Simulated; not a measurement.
{"formula": "Cs2AgF4", "space_group": "Cmce", "property": "a U for most anions' p and metals' d shells, and the gap", "method": {"name": "ACBN0, starting from the crystal as relaxed in r²SCAN", "program": "Octopus 16.4; Quantum ESPRESSO 7.5", "run_in": "PBEsol+U by ACBN0", "as_run": ["Octopus calculated a U, less its J, for each shell below, from its own orbitals and occupations by ACBN0, self-consistently in PBEsol, starting from the ground state's magnetic order, without spin–orbit coupling and with no atom moved."], "by_quantity": ["band gap: PBEsol with ACBN0's U's"], "in_general": "ACBN0 gives most anions' p shells and most metals' filled or filling d shells a U, from their Hartree–Fock energy, self-consistently in PBEsol without spin–orbit coupling. Its orbitals aren't orthogonalised, which can change gaps by 1 eV. A magnet starts from its ground state's order, and its orbitals' states aren't searched. On 67 crystals, four magnetic, our tests missed measured gaps by 0.5 eV on average, and by up to 2.4. Octopus calculates the U's and the bands, and Quantum ESPRESSO checks the gap with the same U's. Our own scripts read the gaps from them.", "caveats": ["These electrons may settle in several states, and Octopus can't search for the lowest, so the gap may be that of a higher one.", "An early structure has it in I4/mmm. This is the accepted orthorhombic one, with long and short Ag–F bonds in each layer."]}, "notes": ["Octopus calculated a U, less its J, for each shell below, from its own orbitals and occupations by ACBN0, self-consistently in PBEsol, starting from the ground state's magnetic order, without spin–orbit coupling and with no atom moved.", "The band edges were sought on the k-mesh, and at the ground state's own edges and nearest valleys.", "These electrons may settle in several states, and Octopus can't search for the lowest, so the gap may be that of a higher one."], "structure": {"cell": {"a": 14.309, "b": 6.45, "c": 6.45}, "sites": [["Cs", "8d", 0.3571, 0, 0], ["Ag", "4a", 0, 0, 0], ["F", "8d", 0.1491, 0, 0], ["F", "8f", 0, 0.2307, 0.2307]], "relaxed_in": "r²SCAN", "starting_structure": "a calculated one from the Materials Project"}, "values": {"band_gap_by_ACBN0_in_eV": 0.82, "mean_U_of_the_most_electronegative_anion's_p_shell_by_ACBN0_in_eV": 5.1}, "notes_on_the_results": {"notes": ["Hubbard U: Ag 4d 2.11, F1 2p 5.28 and F2 2p 4.88 eV. No other shell gets one. A state counts towards a U by its share on that shell, so the U is smaller, often by half, where the shell's band mixes with another.", "Band gap: those U's give 0.82 eV (Quantum ESPRESSO, which checks it, gives 0.82 eV). In plain PBEsol, on the same structure, the gap is 0.21 eV.", "Moments in those shells, with the ground state's in atomic spheres after them: Ag 4d 0.51 (0.56) μB."]}, "run_times": {"this_calculation": ["Octopus, PBEsol ACBN0 self-consistent DFT+U ground state with a second run without U (14 atoms, 32 k-points, 38×38×46 real-space grid, spin-polarised): 72 min on 32 vCPUs (Intel Xeon)."]}}